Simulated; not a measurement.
{"property": "core-level binding energies and their shifts (XPS)", "surface": "amorphous SiO₂ with 4.1 OH per nm²", "species": "What this step leaves on the surface.", "step": "Later ligand exchange, on amorphous SiO₂ with 4.1 OH per nm²: first HfCp(NMe₂)₃ binds at O–H and loses NMe₂ as HNMe₂; and in this step the grafted group loses NMe₂ as HNMe₂ to another O–H", "equation": "O–H* + O–Hf(C₅H₅)(NMe₂)₂* → (O)₂Hf(C₅H₅)(NMe₂)* + HNMe₂", "notation": "A star marks what is bound to the surface. The atoms before a grafted atom count the surface's hydrogens that its ligands have taken, and it may be bonded to more. Cp is cyclopentadienyl and NMe₂ is dimethylamido.", "molecules": ["HfCp(NMe₂)₃, (cyclopentadienyl)tris(dimethylamido)hafnium", "HNMe₂, dimethylamine"], "structure_from": "r²SCAN+rVV10 in our DFT code relaxed it, after a search with a learned potential. In that functional the step's energy is +0.09 eV, where a negative one is downhill. That doesn't show that the step occurs, and the product may have lower forms.", "series": ["Core levels after a step on several surfaces: first HfCp(NMe₂)₃ binds at X–H and loses NMe₂ as HNMe₂; and in this step the grafted group loses NMe₂ as HNMe₂ to another X–H, changing the surface", "Core levels after a step on amorphous SiO₂ with 4.1 OH per nm²: first M(C₅H₅)(NMe₂)₃ binds at O–H and loses NMe₂ as HNMe₂; and in this step the grafted group loses NMe₂ as HNMe₂ to another O–H, changing the central atom M", "Core levels after a step on amorphous SiO₂ with 4.1 OH per nm²: first a precursor of Hf binds at O–H and loses NMe₂ as HNMe₂; and in this step the grafted group loses NMe₂ as HNMe₂ to another O–H, changing the rest of the precursor", "Core levels after a step on amorphous SiO₂ with 4.1 OH per nm²: HfCp(NMe₂)₃ loses one NMe₂ after another, the first as it arrives from the gas, changing the number of ligands already lost"], "slab": "The slab was cut from a glass that the learned potential PET-MAD-S 1.6 quenched from the melt, and that r²SCAN+rVV10 relaxed to zero stress. Its lower part is held, and the cut bonds there are capped with H or OH. That potential chose which silanols to condense, and annealed the top, and r²SCAN+rVV10 then chose among several forms. Here its cell has 60 O, 29 Si, 21 H, Hf, 7 C and N in all, on 1.45 nm², which makes 0.69 of the added species per nm². This is one patch of 1.5 nm² of one glass, whose sites differ from each other and from other patches'. It has strained small rings, and hollows about 5 Å deep. The clean face is metastable, as a rearranged form of a slab of 101 atoms lies about 1.6 eV lower in r²SCAN+rVV10.", "definition": "A binding energy is the energy that takes one electron out of that atom's core shell, with the other electrons relaxed and the nuclei held, as in the main line of an X-ray photoelectron spectrum (XPS). It counts from the clean face's vacuum level, with the substrate's own lines held where they are on the clean face, as spectra are aligned in practice. A measured spectrum counts from the sample's Fermi level, and so lies several eV lower, so it's the distances between the lines here, the substrate's included, that compare with one. A shift is this line less the other, so that a positive one is a higher binding energy. Its initial-state part is the change in the depth of the shell's Kohn–Sham level without a hole, and its final-state part is the rest, which is negative where the hole is better screened. Satellites, multiplets and vibrations are left out.", "method": "Plane-wave PAW DFT in VASP 6.6.1, in r²SCAN, HSE06 and PBEsol, all on that one structure, with a cutoff of 450 eV, real-space projectors, Gaussian smearing of 0.05 eV, the Γ point, and the Coulomb kernel cut off across the vacuum. The PAW files are O, Si_GW, H, Hf_sv_GW, C and N_GW. Each energy is the difference of two self-consistent total energies, with and without the hole (ΔSCF). The hole is spherical and has no spin, and the rest of the core is frozen. The runs have no spin. The electron leaves the slab. Our own classical correction turns the thin slab, with a hole in every cell, into a thick solid with one hole. It treats the hole as a charge in a layered dielectric (after Komsa and Pasquarello, Phys. Rev. Lett. 110, 095505, 2013), whose permittivity is the slab's own answer to a field in r²SCAN. With a hole the bands' fillings are held, with few or no empty bands, so VASP's warnings of too few bands and of their order are expected. The energy is minimised until a step gains under 3 meV, or for at most 16 steps (twice, if those still gain over 30), in PBEsol from the ground state's orbitals, and then in each other functional from the last one's. That aims at the state which grows out of the ground state, though where the hole pulls an empty level down, electrons can drift into it. Charges are Bader's, from critic2, and count the hole's own. They're only a rough guide to a shift, since a hole makes its atom's basin swell, and the border between two atoms of one element moves easily. So a species' gain of Bader electrons overstates what the hole draws from the slab, most of all where its atom is bonded to the surface. A bond here is a distance within about 0.4 Å of the sum of two covalent radii.", "scale": "The calculation gives only differences, so each functional is made to match one measured line of each element, which no shift depends on: Hf 4f7/2 at 14.2 eV from the Fermi level in hafnium (as given by the X-Ray Data Booklet), with HSE06 made to match r²SCAN on HfCl4 gas instead; N 1s at 405.52 eV in NH3 gas (as given by Jana and Herbert, 2023); C 1s at 290.84 eV in CH4 gas (as given by Wang and Chong, 2025); O 1s at 539.9 eV in H2O gas (as given by Ozaki et al., 2016); Si 2p3/2 at 107.1 eV in SiH4 gas (our estimate from the 107.3 eV that Ozaki et al., 2016 give for Si 2p, which we take for the doublet's centre). ", "known_errors": "Our lab check was on OH, water and small molecules on oxides, half of them on TiO₂. r²SCAN missed 14 measured shifts between two lines of one element in one sample by 0.30 eV on average, or 11% of their mean size (HSE06 by 0.31 eV and PBEsol by 0.29 eV), and by 1.1 at most, and had the right sign in 14 of the 14 of 0.2 eV or more. It missed 4 distances between lines of unlike elements by 0.34 eV on average, or 0.16% (HSE06 by 0.26 eV and PBEsol by 0.53 eV), and by 0.5 at most. That met our own marks. It had no case like this one, with such a species on this sort of substrate, so these values' errors may be larger. A transition metal's own line in a compound is less sure: r²SCAN missed 6 measured shifts of Ti, Cr, Fe and Co between gases by 0.45 eV on average, or 18% (HSE06 by 0.30 eV). The scale of Hf is set in a metallic crystal, and carries over to other materials less well. On such scales r²SCAN's binding energies of gases were off from measurements by -0.1 to +0.1 eV for Sn, -1.2 to -0.3 eV for Ti, -1.1 to -0.3 eV for Cr, +0.3 to +0.4 eV for Fe and +0.2 to +0.9 eV for Co (at most 0.3%), and no other element was tested. A distance between such a line and another element's has that error too, and shifts between like compounds should be surer. On the molecules by which we chose the PAW files, r²SCAN's shifts differed on average from those of all-electron PySCF, whose whole core relaxes, by 0.04 eV for Hf (2%; 3 molecules; 0.25 eV in the final-state part alone), 0.04 eV for N (1%; 8 molecules; 0.02 eV in the final-state part alone), 0.05 eV for C (1%; 10 molecules; 0.03 eV in the final-state part alone), 0.03 eV for O (2%; 8 molecules; 0.05 eV in the final-state part alone) and 0.18 eV for Si (7%; 6 molecules; 0.11 eV in the final-state part alone). In tests on a few insulators and semiconductors, a line moved by 0.03 eV on average and 0.16 at most with the holes twice as far apart, at the same coverage (21 holes, in PBEsol); by 0.03 eV on average and 0.10 at most with a thicker slab (9 holes, in PBEsol); by 0.01 eV on average and 0.08 at most with a finer k-mesh (15 holes, in PBEsol); by 0.03 eV on average and 0.13 at most with a cutoff of 600 eV and exact projectors (9 holes, in r²SCAN). Between our thin slabs of one compound, the distance of the substrate's own lines from each other varies by up to about 0.4 eV (0.7 in SrTiO₃). No shift of a surface species from a free molecule was checked against measurements, and such a one also has the error of the face's vacuum level. The lines are for this coverage, and include the field of the species in the other cells. In three PBEsol tests outside metals, a quarter of the coverage moved a line by 0.14 to 0.37 eV, or 14 to 27% of the species' change to the vacuum level. A line also depends on its structure: bonds 0.02 Å shorter moved one molecule's Hf 4f by 0.22 eV.", "substrate": {"about": "Its own lines are of a hole on one atom near the clean slab's middle, which is only 5 Å under its outermost atoms, moved by their initial-state shifts to the mean of that element's atoms there.", "binding_energy_eV": {"Si 2p3/2": {"r²SCAN": 108.86, "HSE06": 108.91, "PBEsol": 108.59}, "O 1s": {"r²SCAN": 538.2, "HSE06": 538.17, "PBEsol": 538.16}}, "standard_deviation_of_those_atoms'_levels_in_r²SCAN_eV": {"Si": 0.18, "O": 0.16}, "electronic_permittivity_in_the_slab's_middle_in_r²SCAN": 2.3, "change_of_the_vacuum_level_from_the_clean_face's_in_r²SCAN_eV": -0.73}, "lines": [{"line": "Hf 4f7/2", "atom": "Hf1", "which_is": "Hf in C7H11HfN, bonded to N and 5 C, and to 2 O of the surface", "atoms_like_it_with_itself": 1, "bond_lengths_ang": {"N": [2.07], "C": [2.47, 2.49, 2.5, 2.51, 2.52], "surface O": [1.96, 2.02]}, "height_over_the_clean_face's_outermost_heavy_atom_ang": 0.9, "binding_energy_eV": {"r²SCAN": 22.43, "HSE06": 22.4, "PBEsol": 22.12}, "shifts": [{"from": "free HfCp(NMe2)3's Hf bonded to 3 N and 5 C", "eV": {"r²SCAN": 1.98, "HSE06": 2.02, "PBEsol": 1.95}, "initial-state_part_in_r²SCAN_eV": 2.28, "final-state_part_in_r²SCAN_eV": -0.3}], "in_r²SCAN": {"bader_charge_without_and_with_the_hole_e": [2.42, 2.42], "species'_gain_of_bader_electrons_with_the_hole": 0.35, "correction_for_the_hole's_images_already_included_eV": 2.5}}, {"line": "N 1s", "atom": "N2", "which_is": "N in C7H11HfN, bonded to 2 C and Hf", "atoms_like_it_with_itself": 1, "bond_lengths_ang": {"C": [1.46, 1.47], "Hf": [2.07]}, "hydrogen_bonds": ["accepted from O, 1.81 Å from the H"], "height_over_the_clean_face's_outermost_heavy_atom_ang": 1.4, "binding_energy_eV": {"r²SCAN": 403.88, "HSE06": 403.94, "PBEsol": 404.04}, "shifts": [{"from": "free HfCp(NMe2)3's N bonded to 2 C and Hf (the mean of 3 such atoms, at 402.88 eV in r²SCAN, which lie from 402.71 to 402.98)", "eV": {"r²SCAN": 1.0, "HSE06": 1.07, "PBEsol": 0.96}, "initial-state_part_in_r²SCAN_eV": 1.49, "final-state_part_in_r²SCAN_eV": -0.49}], "in_r²SCAN": {"bader_charge_without_and_with_the_hole_e": [-1.28, -1.2], "species'_gain_of_bader_electrons_with_the_hole": 0.17, "correction_for_the_hole's_images_already_included_eV": 2.52}}, {"line": "C 1s", "atom": "C3", "which_is": "C in C7H11HfN, bonded to 3 H and N", "atoms_like_it_with_itself": 2, "bond_lengths_ang": {"H": [1.09, 1.1, 1.1], "N": [1.46]}, "height_over_the_clean_face's_outermost_heavy_atom_ang": 2.2, "binding_energy_eV": {"r²SCAN": 291.25, "HSE06": 291.29, "PBEsol": 291.19}, "shifts": [{"from": "free HfCp(NMe2)3's C bonded to 3 H and N", "eV": {"r²SCAN": 0.5, "HSE06": 0.52, "PBEsol": 0.46}, "initial-state_part_in_r²SCAN_eV": 0.94, "final-state_part_in_r²SCAN_eV": -0.44}], "in_r²SCAN": {"bader_charge_without_and_with_the_hole_e": [0.31, -0.78], "species'_gain_of_bader_electrons_with_the_hole": 0.12, "range_of_the_like_atoms'_initial-state_shifts_from_this_one_eV": [0.0, 0.24], "correction_for_the_hole's_images_already_included_eV": 2.56}}, {"line": "C 1s", "atom": "C4", "which_is": "C in C7H11HfN, bonded to H, 2 C and Hf", "atoms_like_it_with_itself": 5, "bond_lengths_ang": {"H": [1.08], "C": [1.42, 1.42], "Hf": [2.51]}, "height_over_the_clean_face's_outermost_heavy_atom_ang": 2.9, "binding_energy_eV": {"r²SCAN": 290.71, "HSE06": 290.83, "PBEsol": 290.73}, "shifts": [{"from": "free HfCp(NMe2)3's C bonded to H, 2 C and Hf", "eV": {"r²SCAN": 0.78, "HSE06": 0.8, "PBEsol": 0.75}, "initial-state_part_in_r²SCAN_eV": 1.19, "final-state_part_in_r²SCAN_eV": -0.41}], "in_r²SCAN": {"bader_charge_without_and_with_the_hole_e": [-0.25, -1.28], "species'_gain_of_bader_electrons_with_the_hole": 0.16, "range_of_the_like_atoms'_initial-state_shifts_from_this_one_eV": [-0.08, 0.08], "correction_for_the_hole's_images_already_included_eV": 2.59}}, {"line": "O 1s", "atom": "O5", "which_is": "surface O bonded to Si, and to Hf of the species", "atoms_like_it_with_itself": 2, "bond_lengths_ang": {"Si": [1.62], "species Hf": [2.02]}, "hydrogen_bonds": ["accepted from O, 1.66 Å from the H"], "height_over_the_clean_face's_outermost_heavy_atom_ang": -0.6, "binding_energy_eV": {"r²SCAN": 537.19, "HSE06": 537.18, "PBEsol": 537.26}, "shifts": [{"from": "the substrate's own line", "eV": {"r²SCAN": -1.02, "HSE06": -0.99, "PBEsol": -0.91}, "initial-state_part_in_r²SCAN_eV": -0.42, "final-state_part_in_r²SCAN_eV": -0.6}], "in_r²SCAN": {"bader_charge_without_and_with_the_hole_e": [-1.47, -0.84], "correction_for_the_hole's_images_already_included_eV": 2.39}}], "agreement_of_the_functionals": {"shifts_whose_sign_they_agree_on": 5, "shifts_whose_sign_they_disagree_on": 0, "their_mean_span": "0.08 eV, or 8% of the shifts' mean size"}, "clean_face's_top_atoms'_binding_energies_in_r²SCAN_eV": ["O bonded to H and Si, 0.0 Å deep: 537.80", "O bonded to H and Si, 0.4 Å deep: 538.92", "O bonded to 2 Si, 2.8 Å deep: 538.15"], "structure": {"about": "In Å, with z along the outward normal. The atoms with lines are numbered, and the rest of the species and the slab's nearest atoms follow.", "cell_ang": [[12.048, 0.0, 0.0], [-0.184, 12.041, 0.0], [0.0, 0.0, 25.0]], "atoms": ["Hf1 0.00 0.00 0.00", "N2 0.63 -1.91 0.52", "C3 -0.16 -2.88 1.27", "C4 -1.37 0.49 2.05", "O5 -1.37 0.32 -1.45", "C -0.02 0.34 2.47", "C 0.73 1.39 1.90", "C -0.15 2.21 1.14", "C -1.44 1.65 1.24", "H -2.18 -0.17 2.28", "H 0.36 -0.45 3.10", "H 1.80 1.55 2.02", "H 0.13 3.09 0.58", "H -2.32 2.02 0.73", "C 2.01 -1.87 1.01", "H 2.05 -1.70 2.10", "H 2.53 -2.81 0.80", "H 2.58 -1.08 0.52", "H -1.19 -2.89 0.91", "H 0.25 -3.89 1.15", "H -0.17 -2.65 2.34", "Si -1.52 1.65 -2.35", "H -2.34 -1.01 -1.19", "H 1.12 -3.11 -0.74", "O 1.47 0.65 -1.11", "O -2.44 -1.95 -0.94", "O -2.64 2.60 -1.68", "O 1.39 -3.91 -1.25", "O -0.08 2.42 -2.34", "O -1.85 1.27 -3.91", "H -2.74 3.53 -1.95", "O 2.39 3.07 -1.64", "Si 1.43 1.85 -2.18", "O -1.06 -3.84 -2.27", "Si -2.40 -2.92 -2.23", "O -2.67 -2.00 -3.56"]}, "run_times": ["the ground state of a slab in VASP, in PBEsol and then r²SCAN and then HSE06, with its answer to a field (119 atoms): 1,500 s on 16 vCPUs (AMD EPYC).", "a core hole of a slab in VASP, in PBEsol and then r²SCAN and then HSE06, 5 runs (119 atoms): 565 to 1,096 s each on 16 vCPUs (AMD EPYC, Intel Xeon)."]}